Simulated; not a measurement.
{"film": "amorphous In–Zn oxide (In:Zn = 1:5)", "defect": "an oxygen vacancy", "method": "Plane-wave PAW DFT in VASP 6.6.1, with the potentials In_d, Ga_d_GW, Zn, O and H, at 450 eV, in a periodic amorphous cell of about 72 metal atoms, made self-consistent at the one k-point (¼, ¼, ¼). Each run begins with a rough one in PBEsol, which in a charged cell gives a BRMIX warning, as it starts from neutral atoms. Every run is a single point at a structure that r²SCAN relaxed in our DFT code, in a cell that a learned potential had quenched. A defect's structure is a minimum from a search about one site. It needn't be the lowest there, nor its charge the stable one. The cell has one defect for about 100 O, and a uniform background cancels any charge. Its O are matched to the perfect film's by the least movement, which also names any vacant site, and a distance from the defect is from the nearest of that site and its H. r²SCAN and LAK are meta-GGAs, and HSE06 is a screened hybrid. A shift is a core electron's binding energy, as XPS sees it, less its element's mean in the perfect cell. An initial-state shift has no hole, and is that of the depth of r²SCAN's 1s level, for the metals too. A shift with the hole comes from the cost in total energy of taking an electron from one atom's O 1s, In 3d, Ga 2p or Zn 2p shell and out of the cell, while the valence electrons relax, without spin, and the atoms and the other core electrons are held. That cost less the 1s level's depth is set against its mean over eight O, or two atoms of that metal, drawn at random from the perfect cell, and the difference is added to the initial-state shift. A defect's cell is aligned with the perfect one on the levels of the half of the atoms that lie furthest from the defect. The atoms described are any hydroxyl's O, the nearest metal to any H on metal and, where electrons are trapped, the nearby metal or pair of metals whose spheres gain most s electrons in r²SCAN. Beside an H, those must also match the metals that hold the electrons in our DFT code. If that leaves no O or no metal, the most changed one is added, which is that within 4 Å whose 1s level the defect moves most, up or down. In, Ga and Zn count as bonded to O within 2.65, 2.35 and 2.5 Å, and to H within 2.45, 2.2 and 2.25, and H to O within 1.3.", "film's_making": "The film is modelled by 6 cubic, periodic and stoichiometric cells of 150 atoms, with no surface and no hydrogen of their own. A learned potential cooled each from a melt, at 30 K/ps from 1,900 to 700 K, at no pressure. Most compositions were cooled more slowly, but those like this one then tend to crystallise. 2 more of this film's cells were dropped for beginning to crystallise. r²SCAN relaxed the cells to zero pressure, though a cube keeps a shear stress of about 1 GPa, and aged them: it put a vacancy (neutral, and +2) or a proton at each O, or a hydride beside each metal atom, relaxed, undid that and relaxed again, and kept any form that was over 0.04 eV lower with no O–O or metal–metal bond. A wider search can still find lower ones. A sputtered or ALD film isn't made so, and its structure may differ.", "known_errors": "An initial-state shift can have the wrong sign beside a defect: in our first 450 or so defects, r²SCAN's hole added 0.4 to 1.0 eV at a hydroxyl, and took 0.3 to 1.0 eV from a metal with trapped electrons, 0.2 ± 0.1 from a hydride's metal and 0.1 ± 0.2 from an O beside a vacancy. Beside a charged defect that was alone, with no free carriers, the shifts would be roughly 0.2 eV higher for each positive charge and lower for each negative one, which can be 100% of them, and that isn't added. The few drawn atoms leave the zero of the shifts with a hole unsure by about 0.04 eV, or 8% of a shift of 0.5 eV. In five defects' cells, a cutoff of 600 eV or four k-points moved r²SCAN's shifts by at most 0.01 eV, or 2% of their mean size. Between gases, such shifts were within about 5% of those of PySCF with all electrons, though each metal had only two or three gases. No larger cell was tried, and no second code has repeated a film.", "lab_check": "Against hydroxyls' measured O 1s shifts in eight crystalline hydroxides and oxyhydroxides, r²SCAN's were 14% (0.16 eV) off on average, mostly too small, which passes our bar of 25%. LAK's and HSE06's were 12% off. In amorphous InGaZnO₄, ZnGa₂O₄ and ZnAl₂O₄, seven separations of O 1s from a metal's line, less the same in that metal's own oxide, were 92% (0.23 eV) off in r²SCAN, which misses that bar, though the sources themselves scatter by 0.1 to 0.3 eV. The shifts of metal–metal bonds in GaSe and InSe had the right sign and were 33% too small, but are too few for a test. No shift at a vacancy or a hydride was checked.", "series": "XPS shifts: oxygen vacancies in amorphous In–Zn oxide (In:Zn = 1:5)", "cell": {"name": "cell 6, site 72", "atoms_with_no_defect": "In12 Zn60 O78", "side_Å": 12.22, "film's_density_g/cm³": 5.92}, "charge": "0", "metals_about_the_vacant_site_in_the_perfect_film": "In2Zn2", "atoms_within_4_Å_of_the_defect_or_described_below,_by_their_numbers_in_this_cell,_xyz_in_Å": "the vacant site: 0.00 0.00 0.00; In 2: 1.30 -0.64 0.40; Zn 21: -1.86 0.26 0.63; In 8: -0.85 -1.07 -2.06; Zn 30: 0.78 2.26 0.70; O 139: 0.60 -2.30 -1.11; O 91: -1.39 2.18 0.81; O 127: -2.07 -1.84 -0.45; O 109: 0.36 2.59 -1.25; O 144: -1.87 0.77 -2.14; O 94: -1.51 0.05 2.61; O 85: 1.09 -0.33 -2.93; O 108: 1.63 -1.10 2.62; Zn 15: -0.31 -1.40 3.01; O 78: 3.19 -0.93 -0.54; Zn 31: -1.64 2.74 -1.12; Zn 62: 0.28 -3.41 0.49; In 5: 1.49 1.67 -2.67; O 137: 2.72 2.08 0.99; Zn 52: -0.69 1.79 3.16; O 123: -3.80 0.33 0.29; O 113: -0.60 -3.16 2.15", "about_this_form": ["In r²SCAN this form's highest filled level lies 0.3 to 0.7 eV under the conduction edge. ", "The perfect film here is a lower form of the cell, to which the search for this defect led, though the drawn atoms are the first form's.", "The film doesn't go back once this defect is undone, so its changes include a lasting rearrangement."], "atoms": [{"line": "O 1s of atom 113", "is": "the most changed O within 4 Å", "neighbours_(and_how_many_O_each_metal_has)": "Zn at 1.89 Å (4 O), Zn at 1.95 Å (4 O), Zn at 1.97 Å (4 O), Zn at 2.07 Å (4 O)", "from_the_defect_Å": 3.86, "in_the_perfect_film": "Zn at 1.86 Å (4 O), Zn at 1.90 Å (4 O), Zn at 1.91 Å (5 O)", "moved_from_there_Å": 0.65, "initial-state_shift_in_r²SCAN_eV": -0.15, "of_which_the_change_from_the_perfect_film_eV": 0.67, "shift_with_the_hole_eV": {"r²SCAN": -0.04, "LAK": -0.05, "HSE06": -0.09}}, {"line": "In 3d of atom 2", "is": "a metal with a share of the trapped electrons", "neighbours": "O at 2.13, 2.29 and 2.35 Å; nearest metal Zn at 2.95 Å", "from_the_defect_Å": 1.5, "in_the_perfect_film": "O at 2.09, 2.09, 2.15, 2.16 and 2.17 Å; nearest metal Zn at 2.82 Å", "moved_from_there_Å": 0.76, "s_electrons_gained_in_r²SCAN": 0.24, "initial-state_shift_in_r²SCAN_eV": 0.59, "of_which_the_change_from_the_perfect_film_eV": 0.59, "shift_with_the_hole_eV": {"r²SCAN": -0.06, "LAK": -0.03, "HSE06": -0.12}}], "other_atoms_within_4_Å": {"columns": "the atom (and its neighbours), its distance from the defect in Å, its initial-state shift in r²SCAN, and the change in that from the perfect film, in eV", "rows": ["Zn 21 (4 O) 1.98 0.37 0.41", "In 8 (5 O, was 6 O) 2.47 0.18 0.34", "Zn 30 (4 O) 2.49 0.29 0.27", "O 139 (In2Zn2) 2.62 -0.10 0.17", "O 91 (Zn5) 2.71 -0.12 0.02", "O 127 (InZn3) 2.81 -0.14 0.29", "O 109 (InZn3) 2.90 0.03 0.10", "O 144 (In2Zn2) 2.94 -0.12 0.14", "O 94 (InZn3) 3.01 0.58 0.29", "O 85 (In2Zn2) 3.14 0.52 0.00", "O 108 (In2Zn2) 3.27 0.30 0.08", "Zn 15 (4 O) 3.33 0.05 0.54", "O 78 (InZn3) 3.36 0.02 0.06", "Zn 31 (5 O) 3.38 -0.55 -0.01", "Zn 62 (4 O) 3.46 -0.31 -0.06", "In 5 (4 O) 3.48 0.22 -0.03", "O 137 (Zn4) 3.56 -0.56 0.03", "Zn 52 (5 O) 3.69 0.22 -0.17", "O 123 (InZn3) 3.83 0.10 -0.26"]}, "initial-state_shifts_in_r²SCAN_of_the_cell's_77_O": {"mean_change_from_the_perfect_film_of_the_12_within_4_Å_eV": 0.13, "greatest_eV": {"here": 0.79, "at_the_same_sites_in_the_perfect_film": 0.58}, "number_over_+0.8_eV": {"here": 0, "at_the_same_sites_in_the_perfect_film": 0}}, "mean_seconds_for_one_hole_on_16_vCPUs,_with_the_last_two_starting_from_r²SCAN's_orbitals": {"the start in PBEsol": 156, "r²SCAN": 274, "LAK": 288, "HSE06": 1996}, "run_times": ["r²SCAN ground state, with core levels and field gradients, in VASP, 2 runs (149 to 150 atoms): 334 to 444 s each on 16 vCPUs (AMD EPYC, Intel Xeon).", "single points with a core hole in r²SCAN, then LAK, then HSE06, in VASP, 2 runs (149 atoms): 1,577 to 3,855 s each on 16 vCPUs (AMD EPYC, Intel Xeon).", "LAK ground state, with core levels and field gradients, in VASP (149 atoms): 342 s on 16 vCPUs (AMD EPYC).", "HSE06 ground state, with core levels and field gradients, in VASP (149 atoms): 2,684 s on 16 vCPUs (AMD EPYC)."]}